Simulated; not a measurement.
{"formula": "La2ScPt4Al3", "space_group": "P-4m2", "property": "electric field gradients and quadrupole couplings", "method": {"name": "r²SCAN", "program": "dft", "known_error": "These runs use's own PAW data, which differ from the ground state's."}, "notes": ["The gradients are for atoms at rest. Vzz is the tensor's principal value of largest size. A coupling is the size of eQVzz/h, for the isotope's tabulated quadrupole moment Q (Stone, IAEA, INDC(NDS)-0833, 2021). A site's number counts its element's sites in the structure's order.", "Spin–orbit coupling is left out, which can move the gradients at and beside Pt. In our tests it moved some heavy elements' by next to nothing, and Bi's in Bi₂Se₃ by over half.", "At La, Sc, Al1 and Al2, a coarser mesh of k-points may change the gradient by up to a quarter, or by 0.04 × 10²¹ V/m² where it is small."], "caution": "Some of these results are doubtful; see the notes after them.", "values": {"sites": {"La": {"Vzz_1e21_V_per_m2": 6.62, "asymmetry": 0.98, "isotope": "139La", "quadrupole_coupling_size_MHz": 32.9, "highest_NQR_line_MHz": 6.33}, "Sc": {"Vzz_1e21_V_per_m2": 3.57, "asymmetry": 0.0, "isotope": "45Sc", "quadrupole_coupling_size_MHz": 19.0, "highest_NQR_line_MHz": 4.07}, "Pt1": {"Vzz_1e21_V_per_m2": 9.25, "asymmetry": 0.0, "Vzz_axis": "along c"}, "Pt2": {"Vzz_1e21_V_per_m2": 5.77, "asymmetry": 0.0, "Vzz_axis": "along c"}, "Pt3": {"Vzz_1e21_V_per_m2": 39.1, "asymmetry": 0.11, "Vzz_axis": "at right angles to c"}, "Al1": {"Vzz_1e21_V_per_m2": 0.41, "asymmetry": 0.0, "isotope": "27Al", "quadrupole_coupling_size_MHz": 1.46, "highest_NQR_line_MHz": 0.439}, "Al2": {"Vzz_1e21_V_per_m2": -0.89, "asymmetry": 0.31, "isotope": "27Al", "quadrupole_coupling_size_MHz": 3.16, "highest_NQR_line_MHz": 0.931}}}, "structure": {"cell": {"a": 4.36, "c": 10.663}, "sites": [["La", "2g", 0, 0.5, 0.2614], ["Sc", "1a", 0, 0, 0], ["Pt", "1c", 0.5, 0.5, 0.5], ["Pt", "1d", 0, 0, 0.5], ["Pt", "2g", 0, 0.5, 0.8553], ["Al", "1b", 0.5, 0.5, 0], ["Al", "2g", 0, 0.5, 0.6181]], "relaxed_in": "r²SCAN", "starting_structure": "a calculated one from the Alexandria database"}, "ground_state": {"method": "r²SCAN", "program": "dft", "energy_above_hull_meV_per_atom": 50, "magnetic_order": "none"}, "notes_on_the_results": {"notes": ["At Pt1, a coarser mesh of k-points changes the gradient by 8%.", "At Pt2, a coarser mesh of k-points changes the gradient by 13%.", "By Löwdin's projections in the DFT code, Pt1's d orbitals hold 9.05 electrons, and dxy + dx²−y² − (dxz + dyz)/2 − dz² is −0.04, with z along the axis of Vzz; Pt2's d orbitals hold 9.05 electrons, and dxy + dx²−y² − (dxz + dyz)/2 − dz² is −0.02, with z along the axis of Vzz; Pt3's d orbitals hold 9.01 electrons, and dxy + dx²−y² − (dxz + dyz)/2 − dz² is −0.01, with z along the axis of Vzz. These counts move charge from anions to cations, so they compare only between sites with like neighbours, and to about 0.03 electron. A positive imbalance makes Vzz more positive, but uneven p orbitals, which aren't counted, often outweigh it.", "The gradient at Pt1, Pt2 and Pt3 is what is left of large parts that cancel.", "We haven't compared a gradient at Pt1, Pt2 and Pt3 with measurement, so the known error doesn't cover it.", "Where the asymmetry is near 1, Vzz's sign and axis say little."]}, "run_times": {"this_property": ["r²SCAN single point with electric field gradients (10 atoms, 1,960 k-points): 2.3 min on 4 vCPUs (Intel Xeon).", "r²SCAN single point with electric field gradients on a coarser k-mesh as a check (10 atoms, 968 k-points): 58 s on 4 vCPUs (Intel Xeon).", "r²SCAN single point (10 atoms, 432 k-points): 34 s on 4 vCPUs (AMD EPYC).", "Together these used 15 vCPU-minutes."]}}